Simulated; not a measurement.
{"formula": "SrLaPd2In4", "space_group": "Amm2", "property": "optical response and colour of a metal", "method": {"name": "r²SCAN", "program": "dft", "known_error": "In our tests on 21 metals, its reflectance near 633 nm missed the measured one by 4 percentage points in the median, but by 19 to 28 in copper, TiN and AuAl₂, and in an earlier test by 38 in VN."}, "notes": ["The spectrum is that of independent particles, without local fields or spin–orbit coupling. The free electrons' damping isn't calculated, but taken as 0.1 eV. The transitions between bands are smeared by 0.1 eV, and their lifetimes, which would smooth peaks and dips, are left out.", "A reflectance is a flat surface's at normal incidence, and the colour is that of its mirror reflection in daylight. They and ε are means over polarisations. The film is free-standing and has that mean ε, and the sunlight is AM1.5G. The sphere is far smaller than the wavelength, and a value for a range is a mean over photon energy. The dip is the lowest clear local minimum from 390 to 750 nm, and its place is only rough.", "r²SCAN misplaces the f levels of La, so the transitions from or to them are unreliable.", "The lowest plasmon is taken as the first energy at which ε₁ rises through zero with an ε₂ under 2, or under 5 if that zero is sharp. The strongest peak of energy loss can lie far higher. Over 8 eV ε₁ often grazes zero, so the plasmon can be many eV wide, and another zero could have counted. Its energy hasn't been tested against measurement."], "structure": {"cell": {"a": 7.784, "b": 4.603, "c": 10.806}, "sites": [["Sr", "2a", 0, 0, 0], ["La", "2b", 0.5, 0, 0.134], ["Pd", "2a", 0, 0, 0.2805], ["Pd", "2b", 0.5, 0, 0.8547], ["In", "4c", 0.1973, 0, 0.714], ["In", "4c", 0.3028, 0, 0.4198]], "relaxed_in": "r²SCAN", "starting_structure": "a calculated one from the Open Quantum Materials Database"}, "values": {"unscreened_plasma_energy_of_free_electrons_eV": 3.6, "least_unscreened_plasma_energy_over_polarisations_eV": 3.52, "polarisation_of_plasmon_and_onset": "none, as they are those of the mean ε", "lowest_plasmon_eV": 11.69, "interband_onset_eV": null, "reflectance_percent": {"450 nm": 57, "550 nm": 56, "633 nm": 52, "650 nm": 52}, "permittivity_at_633_nm": {"ε1": 1.4, "ε2": 20}, "dip_in_reflectance": {"wavelength_nm": 660, "reflectance_percent": 52}, "interband_ε2": {"0.5 eV": 65, "0.75 eV": 39, "1 eV": 27, "1.25 eV": 26, "1.5 eV": 21, "2 eV": 20, "3 eV": 11, "5 eV": 5.8}, "colour_CIELAB": {"L*": 79, "a*": -1, "b*": -1, "C*": 2}, "sunlight_absorbed_by_an_opaque_piece_percent": 42, "daylight_through_a_10_nm_film_percent": 23, "width_of_hyperbolic_range_eV": 0.0, "absorption_of_a_small_sphere_in_water_um2_per_um3": {"400 to 700 nm": 17, "700 to 1350 nm": 6.2}, "mean_interband_ε2_from_800_to_2500_nm": 33}, "ground_state": {"method": "r²SCAN", "program": "dft", "energy_above_hull_meV_per_atom": 10, "magnetic_order": "none"}, "notes_on_the_results": {"notes": ["The free electrons' plasma energy is 3.60 eV (3.5 along a, 3.6 along b and 3.7 along c). The mean ε₁ first rises through zero at 1.79 eV, but with an ε₂ of 18 that is too damped to count as a plasmon. The lowest zero that is sharp, or has little loss, is the plasmon at 11.69 eV.", "The mean ε₂ of the transitions between bands is already over 1 at 0.3 eV, the lowest energy that is looked at, so no onset is given. A clear window, in which it stays under 1 just above the plasmon, is looked for only where the plasmon lies under 5 eV.", "At 633 nm, depending on the polarisation, it reflects 48% along a, 51% along b and 57% along c, a contrast of 9 points.", "The absorption of a small sphere of it in water has no strong, clear peak between 0.5 and 5 eV, but rises to 87 μm² per μm³ by 5 eV. The sphere's plasmon needs ε₁ near −3.5 and a small ε₂.", "From 2.05 eV to 2.70 eV, ε₁ is negative for one polarisation and positive for another, and that is the widest of several such stretches. But to count as hyperbolic it has to be larger in size than ε₂ in both, and no such range is 0.05 eV wide. Within that stretch it comes nearest at 2.40 eV, where ε is 1.1 + 14i along a, −3.0 + 16i along b and −9.0 + 20i along c."]}, "run_times": {"this_property": ["r²SCAN single point with independent-particle optics (8 atoms, 288 k-points, 144-point k-mesh for the optics, 138 bands, k·p interpolation between the k-points): 3.0 min on 4 vCPUs (AMD EPYC)."]}}